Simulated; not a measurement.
{"formula": "VMnPtGa", "space_group": "F-43m", "property": "relaxed structure and formation energy", "method": {"name": "r²SCAN", "program": "dft", "known_error": "On magnetic metals in our tests, it missed measured formation enthalpies by 0.08 eV per atom and volumes by 2% on average. Its competing phases and elements may have used any of our builds. Put on one zero, their energies agreed within 0.13 meV per atom in nine of ten, but about one magnetic run in fifty ended in another state."}, "notes": ["A learned potential took the relaxation's first steps, and DFT finished it. No distortion of lower symmetry was looked for, except any that an order of spins or orbitals brings, so the crystal may be unstable against one.", "The values with spin–orbit coupling rest on a further run, with no atom moved and the spins started along c. All the others leave it out.", "The hull is built from a list of measured and predicted phases of these elements, in the same method. Most of those were relaxed by a learned potential and then loosely by DFT, which in a few left the potential's cell as it was.", "In our tests the cohesive energies of 22 transition metals missed by 0.4 eV per atom on average, and a compound carries its elements' errors in proportion.", "The states at the Fermi level are averaged over about 0.1 eV.", "Our list of phases has no other structure of this formula, so none was compared.", "r²SCAN can give a metal moments that are too large, or that the real one lacks, and can choose the wrong order."], "values": {"formation_energy_eV_per_atom": -0.593, "energy_above_hull_meV_per_atom": 0, "cohesive_energy_eV_per_atom": 4.7, "band_gap_eV": 0.0, "states_at_fermi_level_per_eV_per_atom": 0.33, "unenhanced_sommerfeld_coefficient_mJ_per_K2_per_mol_of_atoms": 0.78, "density_g_per_cm3": 10.71, "volume_Å3_per_atom": 14.37, "magnetic_order": "ferrimagnetic", "kind_of_order_is_decided_in_this_method": true, "net_moment_μB_per_formula_unit": 1.17, "formation_energy_with_spin_orbit_eV_per_atom": -0.587, "band_gap_with_spin_orbit_eV": 0.0, "states_at_fermi_level_with_spin_orbit_per_eV_per_atom": 0.34, "dimensions_of_bonding": 3, "is_polar": false, "nearest_neighbours_Å": {"Mn–Pt": 2.65, "V–Ga": 2.65, "V–Mn": 2.65}, "neighbours": {"V": "4 Mn at 2.65 Å, 4 Ga at 2.65 Å and 6 Pt at 3.06 Å", "Mn": "4 V at 2.65 Å, 4 Pt at 2.65 Å and 6 Ga at 3.06 Å", "Pt": "4 Mn at 2.65 Å, 4 Ga at 2.65 Å and 6 V at 3.06 Å", "Ga": "4 V at 2.65 Å, 4 Pt at 2.65 Å and 6 Mn at 3.06 Å"}, "lowest_mixture_of_other_formulas": [{"formula": "V6PtGa5", "space_group": "Immm", "share_of_atoms": 0.462, "formation_energy_eV_per_atom": -0.423, "structure_is_from": "Alexandria"}, {"formula": "MnPt", "space_group": "P4/mmm", "share_of_atoms": 0.346, "formation_energy_eV_per_atom": -0.76, "structure_is_from": "the Materials Project"}, {"formula": "MnPtGa", "space_group": "P6_3/mmc", "share_of_atoms": 0.115, "formation_energy_eV_per_atom": -0.656, "structure_is_from": "the Materials Project"}, {"formula": "Mn2VGa", "space_group": "Fm-3m", "share_of_atoms": 0.077, "formation_energy_eV_per_atom": -0.311, "structure_is_from": "the Materials Project"}], "energy_above_that_mixture_meV_per_atom": -35}, "structure": {"cell": {"a": 6.126}, "sites": [["V", "4a", 0, 0, 0], ["Mn", "4c", 0.25, 0.25, 0.25], ["Pt", "4b", 0.5, 0.5, 0.5], ["Ga", "4d", 0.75, 0.75, 0.75]], "relaxed_in": "r²SCAN", "before_relaxation": {"source": "a calculated one from the Alexandria database", "space_group": "F-43m", "cell": {"a": 6.122}, "sites": [["V", "4a", 0, 0, 0], ["Mn", "4c", 0.25, 0.25, 0.25], ["Pt", "4b", 0.5, 0.5, 0.5], ["Ga", "4d", 0.75, 0.75, 0.75]]}}, "notes_on_the_results": {"notes": ["The formation energy is relative to bcc V, antiferromagnetic δ-Mn (lower in r²SCAN than its usual form), fcc Pt and α-Ga."]}, "run_times": {"relaxation_and_ground_state": ["The learned potential PET-OMat, first guess at the structure, which DFT may not use (4 atoms): 9 s on 4 vCPUs (Intel Xeon).", "r²SCAN single point, 8 runs (spin-polarised): from 7 s (4 atoms, 6×6×6 k-mesh) to 53 s (16 atoms, 128 k-points, light settings) on 4 vCPUs (Intel Xeon), summing to 2.9 min.", "r²SCAN relaxation, 2 runs (4 atoms, 9×9×9 k-mesh, spin-polarised): 11 s (4 steps) and 15 s (5 steps) on 4 vCPUs (Intel Xeon).", "r²SCAN relaxation, 3 runs (spin-polarised): from 9 s to 10 s (both of those: 4 atoms, 15×15×15 k-mesh, 3 steps) on 16 vCPUs, summing to 29 s.", "r²SCAN single point with band energies (4 atoms, 15×15×15 k-mesh, bands at 132 k-points, spin-polarised): 41 s on 4 vCPUs (Intel Xeon).", "r²SCAN single point with density of states (4 atoms, 13×13×13 k-mesh, spin-polarised): 20 s on 4 vCPUs (Intel Xeon).", "r²SCAN+SOC single point with density of states (4 atoms, 13×13×13 k-mesh): 23 s on 16 vCPUs (Intel Xeon).", "Together these used 32 vCPU-minutes."]}}